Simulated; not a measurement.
{"formula": "KSCN", "space_group": "Pbcm", "property": "spin–orbit splittings at the band edges", "method": {"name": "r²SCAN with spin–orbit coupling", "program": "dft", "known_error": "In our tests on 11 semiconductors with no atom heavier than tellurium, r²SCAN's split-off energies were typically 5% under the measured ones (in Carrier and Wei, arXiv:cond-mat/0403409), while its gaps are usually too narrow, and its spin splittings have had only one test against measurement (Sakano et al., arXiv:1205.3005)."}, "notes": ["The bands, and so the gap, were made self-consistent with spin–orbit coupling, with no atom moved.", "The crystal has an inversion, which with time reversal keeps every level twofold, so no band's spins are split.", "Coordinates of k are in the reciprocal axes of the conventional cell.", "The remaining notes are on the crystal's structure and ground state.", "The gap in r²SCAN is typically 20 to 30% too narrow, by our tests."], "values": {"r²SCAN_gap_without_the_coupling_eV": 4.51, "r²SCAN_gap_with_the_coupling_eV": 4.51, "valence_top_at": "Γ", "conduction_bottom_at": "near k = (0.5, 0.46, 0)", "valence_spin_splitting_meV": 0, "valence_spin_splitting_coefficient_α_eV_Å": 0, "conduction_spin_splitting_meV": 0, "conduction_spin_splitting_coefficient_α_eV_Å": 0}, "structure": {"cell": {"a": 6.696, "b": 6.665, "c": 7.517}, "sites": [["K", "4c", 0.1967, 0.25, 0], ["C", "4d", 0.2313, 0.7102, 0.25], ["N", "4d", 0.1104, 0.5813, 0.25], ["S", "4d", 0.3975, 0.8887, 0.25]], "relaxed_in": "r²SCAN", "starting_structure": "a calculated one from the Materials Project"}, "ground_state": {"method": "r²SCAN", "program": "dft", "energy_above_hull_meV_per_atom": 34, "magnetic_order": "none"}, "notes_on_the_results": {"notes": ["Without the coupling, neither edge is a threefold level that lies clear of the other bands, so no split-off energy is given."]}, "run_times": {"this_property": ["r²SCAN+SOC single point with band energies (16 atoms, 36 k-points, with a search for the band edges over many further k-points): 15 s on 16 vCPUs (AMD EPYC)."]}}